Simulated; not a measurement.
{"material": "amorphous Sr₀.₈Mg₀.₂O₁ on GaN", "family": "amorphous insulators on GaN and silicon carbide", "design": {"channel": "GaN", "host": "Sr", "guest": "Mg", "share": 0.2, "nitrogen": 0}, "what": "one periodic stack of amorphous Sr₀.₈Mg₀.₂O₁ and GaN(0001), with two interfaces", "formula": "Ga120Mg11Sr44H18N120O64", "method": "Quenched from the melt with the learned potential PET-MAD, and partly relaxed in r²SCAN with the channel's inner planes held. The barriers use this stack's line-up, HSE06 edges for the channel, and dielectric-dependent PBE0 edges for the vibrating glass. The channel is two mirrored halves, whose backs are capped with hydrogen and face each other across a gap.", "check_against_measurements": {"summary": "Barriers for holes were compared with 18 photoemission values from three groups, mostly of simple oxides on GaN. A change of insulator within one group's values was 0.63 eV off, against 1.03 eV for predicting no change, but among the metal oxides alone it was hardly better than predicting no change. Barriers for electrons failed the same check (1.6 eV off, no better than no change), and oxynitrides, the interface's own dipole and the other properties are unchecked.", "properties": {"barrier for holes": {"bar": "missed, with an error in a change of 0.63 eV, where 0.5 was allowed and predicting no change gives 1.03", "least_change_taken_as_resolved": "0.65 eV"}}, "failed": {"barrier for electrons": "an error in a change of 1.63 eV, against a bar of 0.50 and 1.60 for predicting no change"}}, "known_limit": "Against 12 measured cases on GaN and SiC, ten of this method's conduction edges were within about 0.8 eV, as often high as low. MgO's was about 3 eV too low, and that of an oxide of Al and Ti 1.5 eV too high. So a change in the barrier for electrons between insulators was no better than predicting none.", "caveats": ["By our own rule, a cell is partly crystallised if its cations' strongest Bragg peak is over half a perfect crystal's. Glassy ones have 0.15 to 0.4 of it, and some lie between.", "The hybrid's gaps of these glasses can miss those of real films by about 2 eV either way. Silica's is 9.9 eV against a measured 8.9 (Afanas'ev and Stesmans, 2000), and MgO's barriers on GaN are 2.3 eV for holes and 0.1 for electrons, against a measured 1.2 and 2.8 (Supardan and colleagues, 2019)."], "quench_ps": 13.8, "partly_crystallised": false, "strongest_bragg_peak_of_the_cations": 0.207, "barriers_ev": {"electrons": 1.621, "holes": -0.193}, "r2scan_gap_at_one_k_point_ev": 1.131, "largest_force_left_ev_angstrom": 0.083, "structure_from_learned_potential": {"lattice_angstrom": [[9.567, 5.524, 0.0], [-9.567, 5.524, 0.0], [0.0, 0.0, 51.772]], "sites_fractional": [["Ga", 0.0051, 0.5091, 0.5449], ["Ga", 0.1686, 0.8424, 0.544], ["Ga", 0.996, 0.9937, 0.5355], ["Ga", 0.1612, 0.3297, 0.5449], ["Ga", 0.3387, 0.6662, 0.534], ["Ga", 0.3362, 0.1652, 0.5355], ["Ga", 0.5002, 0.4961, 0.5442], ["Ga", 0.6846, 0.831, 0.5411], ["Ga", 0.5037, 0.998, 0.5442], ["Ga", 0.6726, 0.3331, 0.5442], ["Ga", 0.8272, 0.6809, 0.5415], ["Ga", 0.8339, 0.173, 0.5445], ["N", 0.1738, 0.6756, 0.5301], ["N", 0.3378, 0.9994, 0.5293], ["N", 0.1665, 0.1645, 0.5296], ["N", 0.3309, 0.4931, 0.5306], ["N", 0.5118, 0.833, 0.5302], ["N", 0.5031, 0.3325, 0.53], ["N", 0.6564, 0.6569, 0.5274], ["N", 0.8363, 0.008, 0.5288], ["N", 0.6667, 0.1649, 0.53], ["N", 0.8364, 0.5105, 0.532], ["N", 0.0016, 0.8314, 0.5279], ["N", 0.0007, 0.339, 0.5308], ["Ga", 0.1645, 0.667, 0.4917], ["Ga", 0.334, 0.9978, 0.4914], ["Ga", 0.1666, 0.1679, 0.4907], ["Ga", 0.3334, 0.4965, 0.4916], ["Ga", 0.5037, 0.836, 0.4914], ["Ga", 0.5033, 0.3355, 0.4916], ["Ga", 0.6653, 0.6651, 0.4908], ["Ga", 0.8321, 0.002, 0.4909], ["Ga", 0.667, 0.1668, 0.4926], ["Ga", 0.8338, 0.5012, 0.4931], ["Ga", 0.0002, 0.8312, 0.4905], ["Ga", 0.9994, 0.3341, 0.493], ["N", 0.0, 0.5, 0.4794], ["N", 0.1667, 0.8333, 0.4794], ["N", 0.0, 0.0, 0.4794], ["N", 0.1667, 0.3333, 0.4794], ["N", 0.3333, 0.6667, 0.4794], ["N", 0.3333, 0.1667, 0.4794], ["N", 0.5, 0.5, 0.4794], ["N", 0.6667, 0.8333, 0.4794], ["N", 0.5, 0.0, 0.4794], ["N", 0.6667, 0.3333, 0.4794], ["N", 0.8333, 0.6667, 0.4794], ["N", 0.8333, 0.1667, 0.4794], ["Ga", 0.0, 0.5, 0.4416], ["Ga", 0.1667, 0.8333, 0.4416], ["Ga", 0.0, 0.0, 0.4416], ["Ga", 0.1667, 0.3333, 0.4416], ["Ga", 0.3333, 0.6667, 0.4416], ["Ga", 0.3333, 0.1667, 0.4416], ["Ga", 0.5, 0.5, 0.4416], ["Ga", 0.6667, 0.8333, 0.4416], ["Ga", 0.5, 0.0, 0.4416], ["Ga", 0.6667, 0.3333, 0.4416], ["Ga", 0.8333, 0.6667, 0.4416], ["Ga", 0.8333, 0.1667, 0.4416], ["N", 0.1667, 0.6667, 0.4292], ["N", 0.3333, 1.0, 0.4292], ["N", 0.1667, 0.1667, 0.4292], ["N", 0.3333, 0.5, 0.4292], ["N", 0.5, 0.8333, 0.4292], ["N", 0.5, 0.3333, 0.4292], ["N", 0.6667, 0.6667, 0.4292], ["N", 0.8333, 1.0, 0.4292], ["N", 0.6667, 0.1667, 0.4292], ["N", 0.8333, 0.5, 0.4292], ["N", 0.0, 0.8333, 0.4292], ["N", 1.0, 0.3333, 0.4292], ["Ga", 0.1667, 0.6667, 0.3914], ["Ga", 0.3333, 1.0, 0.3914], ["Ga", 0.1667, 0.1667, 0.3914], ["Ga", 0.3333, 0.5, 0.3914], ["Ga", 0.5, 0.8333, 0.3914], ["Ga", 0.5, 0.3333, 0.3914], ["Ga", 0.6667, 0.6667, 0.3914], ["Ga", 0.8333, 1.0, 0.3914], ["Ga", 0.6667, 0.1667, 0.3914], ["Ga", 0.8333, 0.5, 0.3914], ["Ga", 0.0, 0.8333, 0.3914], ["Ga", 1.0, 0.3333, 0.3914], ["N", 0.0, 0.5, 0.3791], ["N", 0.1667, 0.8333, 0.3791], ["N", 0.0, 0.0, 0.3791], ["N", 0.1667, 0.3333, 0.3791], ["N", 0.3333, 0.6667, 0.3791], ["N", 0.3333, 0.1667, 0.3791], ["N", 0.5, 0.5, 0.3791], ["N", 0.6667, 0.8333, 0.3791], ["N", 0.5, 0.0, 0.3791], ["N", 0.6667, 0.3333, 0.3791], ["N", 0.8333, 0.6667, 0.3791], ["N", 0.8333, 0.1667, 0.3791], ["Ga", 0.0, 0.5, 0.3413], ["Ga", 0.1667, 0.8333, 0.3413], ["Ga", 0.0, 0.0, 0.3413], ["Ga", 0.1667, 0.3333, 0.3413], ["Ga", 0.3333, 0.6667, 0.3413], ["Ga", 0.3333, 0.1667, 0.3413], ["Ga", 0.5, 0.5, 0.3413], ["Ga", 0.6667, 0.8333, 0.3413], ["Ga", 0.5, 0.0, 0.3413], ["Ga", 0.6667, 0.3333, 0.3413], ["Ga", 0.8333, 0.6667, 0.3413], ["Ga", 0.8333, 0.1667, 0.3413], ["N", 0.1667, 0.6667, 0.3289], ["N", 0.3333, 1.0, 0.3289], ["N", 0.1667, 0.1667, 0.3289], ["N", 0.3333, 0.5, 0.3289], ["N", 0.5, 0.8333, 0.3289], ["N", 0.5, 0.3333, 0.3289], ["N", 0.6667, 0.6667, 0.3289], ["N", 0.8333, 1.0, 0.3289], ["N", 0.6667, 0.1667, 0.3289], ["N", 0.8333, 0.5, 0.3289], ["N", 0.0, 0.8333, 0.3289], ["N", 1.0, 0.3333, 0.3289], ["H", 0.3333, 1.0, 0.3092], ["H", 0.1667, 0.1667, 0.3092], ["H", 0.3333, 0.5, 0.3092], ["H", 0.5, 0.8333, 0.3092], ["H", 0.6667, 0.6667, 0.3092], ["H", 0.6667, 0.1667, 0.3092], ["H", 0.8333, 0.5, 0.3092], ["H", 0.0, 0.8333, 0.3092], ["H", 1.0, 0.3333, 0.3092], ["Ga", 0.0063, 0.5004, 0.9997], ["Ga", 0.1739, 0.8326, 0.9978], ["Ga", 0.003, 0.9996, 0.0099], ["Ga", 0.1584, 0.3212, 0.9964], ["Ga", 0.3346, 0.6639, 0.9996], ["Ga", 0.3339, 0.1653, 0.9991], ["Ga", 0.4971, 0.495, 0.9964], ["Ga", 0.6682, 0.8326, 0.9974], ["Ga", 0.4989, 0.9961, 0.0003], ["Ga", 0.6762, 0.34, 0.9982], ["Ga", 0.8363, 0.6738, 0.9978], ["Ga", 0.8323, 0.1645, 0.0123], ["N", 0.1694, 0.6675, 0.0125], ["N", 0.3343, 0.9999, 0.0124], ["N", 0.1705, 0.167, 0.0132], ["N", 0.3269, 0.4893, 0.0106], ["N", 0.5048, 0.8333, 0.0126], ["N", 0.504, 0.332, 0.0111], ["N", 0.6648, 0.6652, 0.0108], ["N", 0.8328, 0.9957, 0.0138], ["N", 0.6657, 0.1673, 0.0132], ["N", 0.8388, 0.5063, 0.0112], ["N", 0.005, 0.833, 0.0129], ["N", 0.0018, 0.3309, 0.0137], ["Ga", 0.168, 0.6677, 0.0498], ["Ga", 0.3324, 0.9996, 0.0497], ["Ga", 0.171, 0.1708, 0.051], ["Ga", 0.3335, 0.4989, 0.0487], ["Ga", 0.5003, 0.8329, 0.0498], ["Ga", 0.5009, 0.3343, 0.049], ["Ga", 0.6657, 0.6655, 0.0487], ["Ga", 0.8307, 0.9955, 0.0526], ["Ga", 0.6615, 0.167, 0.0513], ["Ga", 0.8339, 0.5008, 0.0492], ["Ga", 0.0008, 0.8289, 0.0508], ["Ga", 0.0054, 0.3381, 0.0513], ["N", 0.0, 0.5, 0.0625], ["N", 0.1667, 0.8333, 0.0625], ["N", 0.0, 0.0, 0.0625], ["N", 0.1667, 0.3333, 0.0625], ["N", 0.3333, 0.6667, 0.0625], ["N", 0.3333, 0.1667, 0.0625], ["N", 0.5, 0.5, 0.0625], ["N", 0.6667, 0.8333, 0.0625], ["N", 0.5, 0.0, 0.0625], ["N", 0.6667, 0.3333, 0.0625], ["N", 0.8333, 0.6667, 0.0625], ["N", 0.8333, 0.1667, 0.0625], ["Ga", 0.0, 0.5, 0.1003], ["Ga", 0.1667, 0.8333, 0.1003], ["Ga", 0.0, 0.0, 0.1003], ["Ga", 0.1667, 0.3333, 0.1003], ["Ga", 0.3333, 0.6667, 0.1003], ["Ga", 0.3333, 0.1667, 0.1003], ["Ga", 0.5, 0.5, 0.1003], ["Ga", 0.6667, 0.8333, 0.1003], ["Ga", 0.5, 0.0, 0.1003], ["Ga", 0.6667, 0.3333, 0.1003], ["Ga", 0.8333, 0.6667, 0.1003], ["Ga", 0.8333, 0.1667, 0.1003], ["N", 0.1667, 0.6667, 0.1127], ["N", 0.3333, 1.0, 0.1127], ["N", 0.1667, 0.1667, 0.1127], ["N", 0.3333, 0.5, 0.1127], ["N", 0.5, 0.8333, 0.1127], ["N", 0.5, 0.3333, 0.1127], ["N", 0.6667, 0.6667, 0.1127], ["N", 0.8333, 1.0, 0.1127], ["N", 0.6667, 0.1667, 0.1127], ["N", 0.8333, 0.5, 0.1127], ["N", 0.0, 0.8333, 0.1127], ["N", 1.0, 0.3333, 0.1127], ["Ga", 0.1667, 0.6667, 0.1505], ["Ga", 0.3333, 1.0, 0.1505], ["Ga", 0.1667, 0.1667, 0.1505], ["Ga", 0.3333, 0.5, 0.1505], ["Ga", 0.5, 0.8333, 0.1505], ["Ga", 0.5, 0.3333, 0.1505], ["Ga", 0.6667, 0.6667, 0.1505], ["Ga", 0.8333, 1.0, 0.1505], ["Ga", 0.6667, 0.1667, 0.1505], ["Ga", 0.8333, 0.5, 0.1505], ["Ga", 0.0, 0.8333, 0.1505], ["Ga", 1.0, 0.3333, 0.1505], ["N", 0.0, 0.5, 0.1629], ["N", 0.1667, 0.8333, 0.1629], ["N", 0.0, 0.0, 0.1629], ["N", 0.1667, 0.3333, 0.1629], ["N", 0.3333, 0.6667, 0.1629], ["N", 0.3333, 0.1667, 0.1629], ["N", 0.5, 0.5, 0.1629], ["N", 0.6667, 0.8333, 0.1629], ["N", 0.5, 0.0, 0.1629], ["N", 0.6667, 0.3333, 0.1629], ["N", 0.8333, 0.6667, 0.1629], ["N", 0.8333, 0.1667, 0.1629], ["Ga", 0.0, 0.5, 0.2007], ["Ga", 0.1667, 0.8333, 0.2007], ["Ga", 0.0, 0.0, 0.2007], ["Ga", 0.1667, 0.3333, 0.2007], ["Ga", 0.3333, 0.6667, 0.2007], ["Ga", 0.3333, 0.1667, 0.2007], ["Ga", 0.5, 0.5, 0.2007], ["Ga", 0.6667, 0.8333, 0.2007], ["Ga", 0.5, 0.0, 0.2007], ["Ga", 0.6667, 0.3333, 0.2007], ["Ga", 0.8333, 0.6667, 0.2007], ["Ga", 0.8333, 0.1667, 0.2007], ["N", 0.1667, 0.6667, 0.213], ["N", 0.3333, 1.0, 0.213], ["N", 0.1667, 0.1667, 0.213], ["N", 0.3333, 0.5, 0.213], ["N", 0.5, 0.8333, 0.213], ["N", 0.5, 0.3333, 0.213], ["N", 0.6667, 0.6667, 0.213], ["N", 0.8333, 1.0, 0.213], ["N", 0.6667, 0.1667, 0.213], ["N", 0.8333, 0.5, 0.213], ["N", 0.0, 0.8333, 0.213], ["N", 1.0, 0.3333, 0.213], ["H", 0.3333, 1.0, 0.2327], ["H", 0.1667, 0.1667, 0.2327], ["H", 0.3333, 0.5, 0.2327], ["H", 0.5, 0.8333, 0.2327], ["H", 0.6667, 0.6667, 0.2327], ["H", 0.6667, 0.1667, 0.2327], ["H", 0.8333, 0.5, 0.2327], ["H", 0.0, 0.8333, 0.2327], ["H", 1.0, 0.3333, 0.2327], ["O", 0.683, 0.318, 0.5785], ["O", 0.3986, 0.5031, 0.7359], ["O", 0.3985, 0.3057, 0.8501], ["Sr", 0.5393, 0.878, 0.8212], ["O", 0.9968, 0.8988, 0.623], ["O", 0.7034, 0.5026, 0.7071], ["Sr", 0.5496, 0.4455, 0.8105], ["O", 0.642, 0.0264, 0.8558], ["O", 0.5035, 0.0062, 0.965], ["Sr", 0.212, 0.0982, 0.8131], ["Mg", 0.7379, 0.7535, 0.8445], ["O", 0.8051, 0.8115, 0.567], ["Sr", 0.5793, 0.7145, 0.7669], ["Sr", 0.6175, 0.4145, 0.6591], ["O", 0.6718, 0.3031, 0.8147], ["Mg", 0.5095, 0.8454, 0.9517], ["O", 0.3859, 0.6241, 0.6139], ["Sr", 0.9534, 0.6167, 0.8798], ["Sr", 0.5291, 0.3738, 0.7421], ["O", 0.0432, 0.5422, 0.579], ["O", 0.5212, 0.4942, 0.5785], ["Sr", 0.3336, 0.6579, 0.6564], ["Mg", 0.5037, 0.1701, 0.955], ["Sr", 0.4335, 0.8916, 0.7288], ["Mg", 0.1029, 0.9718, 0.7054], ["O", 0.1039, 0.2542, 0.9634], ["O", 0.4466, 0.1088, 0.7387], ["O", 0.037, 0.2042, 0.7988], ["O", 0.8627, 0.7242, 0.9639], ["Sr", 0.6629, 0.0067, 0.673], ["O", 0.1552, 0.1172, 0.7305], ["Mg", 0.8765, 0.0079, 0.7944], ["O", 0.588, 0.6885, 0.8186], ["Sr", 0.1766, 0.3006, 0.6796], ["Sr", 0.2122, 0.7645, 0.7965], ["O", 0.8363, 0.8721, 0.7668], ["Sr", 0.1335, 0.7585, 0.6774], ["O", 0.7426, 0.7851, 0.883], ["Sr", 0.9854, 0.6262, 0.9405], ["O", 0.6239, 0.86, 0.7172], ["O", 0.0716, 0.5149, 0.9057], ["O", 0.1297, 0.5311, 0.6871], ["Sr", 0.8858, 0.3482, 0.6987], ["O", 0.4778, 0.954, 0.5778], ["O", 0.0052, 0.194, 0.8791], ["Sr", 0.2802, 0.7364, 0.5931], ["O", 0.0147, 0.3657, 0.7431], ["O", 0.3989, 0.8838, 0.6808], ["O", 0.1353, 0.9127, 0.7815], ["Sr", 0.9829, 0.9641, 0.8764], ["O", 0.9078, 0.9257, 0.8297], ["Mg", 0.4011, 0.3258, 0.9368], ["O", 0.3554, 0.6822, 0.9655], ["O", 0.4681, 0.8382, 0.9157], ["Sr", 0.9089, 0.3297, 0.7834], ["O", 0.3789, 0.4327, 0.9085], ["Sr", 0.4246, 0.1092, 0.6893], ["Sr", 0.6344, 0.1163, 0.6063], ["Sr", 0.0093, 0.3539, 0.6056], ["O", 0.0964, 0.2366, 0.6346], ["O", 0.4955, 0.4821, 0.9615], ["Sr", 0.2425, 0.0076, 0.6252], ["O", 0.6918, 0.318, 0.9632], ["Sr", 0.8809, 0.6961, 0.7351], ["Sr", 0.8677, 0.2287, 0.9552], ["Sr", 0.9611, 0.6887, 0.6064], ["O", 0.7768, 0.593, 0.8435], ["O", 0.912, 0.1539, 0.6891], ["O", 0.7215, 0.5561, 0.6222], ["O", 0.6906, 0.5591, 0.7694], ["Sr", 0.9397, 0.9874, 0.6589], ["O", 0.6911, 0.8723, 0.9627], ["Sr", 0.6811, 0.9717, 0.8961], ["Sr", 0.1976, 0.2918, 0.7608], ["Sr", 0.2433, 0.3705, 0.871], ["O", 0.9823, 0.5615, 0.8037], ["O", 0.7854, 0.2227, 0.9144], ["O", 0.7662, 0.5222, 0.9112], ["Sr", 0.868, 0.0158, 0.7285], ["Sr", 0.3294, 0.3817, 0.6146], ["Mg", 0.6962, 0.3324, 0.9224], ["O", 0.4625, 0.2509, 0.622], ["Mg", 0.8348, 0.4619, 0.8295], ["O", 0.661, 0.222, 0.672], ["Mg", 0.9405, 0.3306, 0.8907], ["O", 0.0187, 0.4706, 0.9659], ["O", 0.7275, 0.9548, 0.6306], ["Sr", 0.9516, 0.0428, 0.5978], ["O", 0.1635, 0.8493, 0.723], ["Sr", 0.2331, 0.5013, 0.9367], ["O", 0.8882, 0.388, 0.8587], ["O", 0.7252, 0.0588, 0.7947], ["Mg", 0.6022, 0.4011, 0.5992], ["Sr", 0.8882, 0.7324, 0.7975], ["O", 0.1797, 0.7478, 0.6325], ["O", 0.3762, 0.2526, 0.7824], ["Sr", 0.6726, 0.6687, 0.9356], ["Sr", 0.528, 0.1242, 0.7848], ["O", 0.8334, 0.1597, 0.5794], ["Sr", 0.5844, 0.4865, 0.8806], ["O", 0.4224, 0.4867, 0.6668], ["O", 0.1683, 0.8402, 0.9629], ["Sr", 0.0695, 0.9745, 0.9491], ["O", 0.3818, 0.9849, 0.8204], ["O", 0.1505, 0.2923, 0.5788], ["O", 0.194, 0.0374, 0.6722], ["O", 0.3263, 0.1613, 0.9633], ["O", 0.0814, 0.8698, 0.908], ["Sr", 0.8667, 0.1737, 0.8384], ["Sr", 0.5817, 0.6363, 0.7005], ["Sr", 0.2191, 0.5695, 0.7317], ["Sr", 0.318, 0.9235, 0.9227], ["O", 0.155, 0.8684, 0.5778], ["O", 0.3722, 0.7546, 0.7679], ["Sr", 0.5292, 0.1615, 0.8515], ["Mg", 0.2345, 0.0136, 0.7498], ["O", 0.4919, 0.2229, 0.9195], ["Sr", 0.6354, 0.7166, 0.609], ["O", 0.9032, 0.8521, 0.7006]]}, "structure_after_r2scan": {"lattice_angstrom": [[9.567, 5.524, 0.0], [-9.567, 5.524, 0.0], [0.0, 0.0, 51.772]], "sites_fractional": [["Ga", 0.0036, 0.5096, 0.5444], ["Ga", 0.167, 0.8425, 0.5435], ["Ga", 0.9848, 0.9818, 0.5399], ["Ga", 0.1589, 0.3272, 0.545], ["Ga", 0.3375, 0.6654, 0.5348], ["Ga", 0.3311, 0.163, 0.5368], ["Ga", 0.4983, 0.4969, 0.5442], ["Ga", 0.6842, 0.8342, 0.5404], ["Ga", 0.5028, 0.9993, 0.5441], ["Ga", 0.669, 0.3328, 0.5444], ["Ga", 0.8284, 0.6787, 0.5402], ["Ga", 0.8326, 0.1747, 0.5444], ["N", 0.1737, 0.6759, 0.5298], ["N", 0.3373, 1.0, 0.5292], ["N", 0.1588, 0.1576, 0.5307], ["N", 0.3293, 0.4926, 0.5303], ["N", 0.51, 0.8327, 0.5302], ["N", 0.4987, 0.3316, 0.5301], ["N", 0.657, 0.659, 0.5277], ["N", 0.8354, 0.0103, 0.5286], ["N", 0.6651, 0.1663, 0.5299], ["N", 0.8336, 0.5078, 0.5313], ["N", 0.0008, 0.8296, 0.5273], ["N", 0.0003, 0.3401, 0.5306], ["Ga", 0.1649, 0.6674, 0.4918], ["Ga", 0.3341, 0.9987, 0.4917], ["Ga", 0.1645, 0.1659, 0.4919], ["Ga", 0.3329, 0.4965, 0.4919], ["Ga", 0.5035, 0.8359, 0.4917], ["Ga", 0.5022, 0.3346, 0.4921], ["Ga", 0.6651, 0.6652, 0.491], ["Ga", 0.8337, 0.0028, 0.4914], ["Ga", 0.6669, 0.1669, 0.4928], ["Ga", 0.8334, 0.5009, 0.493], ["Ga", 0.0004, 0.8327, 0.4906], ["Ga", 0.9994, 0.3341, 0.4931], ["N", 0.0, 0.5, 0.4794], ["N", 0.1667, 0.8333, 0.4794], ["N", 0.0, 0.0, 0.4794], ["N", 0.1667, 0.3333, 0.4794], ["N", 0.3333, 0.6667, 0.4794], ["N", 0.3333, 0.1667, 0.4794], ["N", 0.5, 0.5, 0.4794], ["N", 0.6667, 0.8333, 0.4794], ["N", 0.5, 0.0, 0.4794], ["N", 0.6667, 0.3333, 0.4794], ["N", 0.8333, 0.6667, 0.4794], ["N", 0.8333, 0.1667, 0.4794], ["Ga", 0.0, 0.5, 0.4416], ["Ga", 0.1667, 0.8333, 0.4416], ["Ga", 0.0, 0.0, 0.4416], ["Ga", 0.1667, 0.3333, 0.4416], ["Ga", 0.3333, 0.6667, 0.4416], ["Ga", 0.3333, 0.1667, 0.4416], ["Ga", 0.5, 0.5, 0.4416], ["Ga", 0.6667, 0.8333, 0.4416], ["Ga", 0.5, 0.0, 0.4416], ["Ga", 0.6667, 0.3333, 0.4416], ["Ga", 0.8333, 0.6667, 0.4416], ["Ga", 0.8333, 0.1667, 0.4416], ["N", 0.1667, 0.6667, 0.4292], ["N", 0.3333, 1.0, 0.4292], ["N", 0.1667, 0.1667, 0.4292], ["N", 0.3333, 0.5, 0.4292], ["N", 0.5, 0.8333, 0.4292], ["N", 0.5, 0.3333, 0.4292], ["N", 0.6667, 0.6667, 0.4292], ["N", 0.8333, 1.0, 0.4292], ["N", 0.6667, 0.1667, 0.4292], ["N", 0.8333, 0.5, 0.4292], ["N", 0.0, 0.8333, 0.4292], ["N", 1.0, 0.3333, 0.4292], ["Ga", 0.1667, 0.6667, 0.3914], ["Ga", 0.3333, 1.0, 0.3914], ["Ga", 0.1667, 0.1667, 0.3914], ["Ga", 0.3333, 0.5, 0.3914], ["Ga", 0.5, 0.8333, 0.3914], ["Ga", 0.5, 0.3333, 0.3914], ["Ga", 0.6667, 0.6667, 0.3914], ["Ga", 0.8333, 1.0, 0.3914], ["Ga", 0.6667, 0.1667, 0.3914], ["Ga", 0.8333, 0.5, 0.3914], ["Ga", 0.0, 0.8333, 0.3914], ["Ga", 1.0, 0.3333, 0.3914], ["N", 0.0, 0.5, 0.3791], ["N", 0.1667, 0.8333, 0.3791], ["N", 0.0, 0.0, 0.3791], ["N", 0.1667, 0.3333, 0.3791], ["N", 0.3333, 0.6667, 0.3791], ["N", 0.3333, 0.1667, 0.3791], ["N", 0.5, 0.5, 0.3791], ["N", 0.6667, 0.8333, 0.3791], ["N", 0.5, 0.0, 0.3791], ["N", 0.6667, 0.3333, 0.3791], ["N", 0.8333, 0.6667, 0.3791], ["N", 0.8333, 0.1667, 0.3791], ["Ga", 0.0, 0.5, 0.3413], ["Ga", 0.1667, 0.8333, 0.3413], ["Ga", 0.0, 0.0, 0.3413], ["Ga", 0.1667, 0.3333, 0.3413], ["Ga", 0.3333, 0.6667, 0.3413], ["Ga", 0.3333, 0.1667, 0.3413], ["Ga", 0.5, 0.5, 0.3413], ["Ga", 0.6667, 0.8333, 0.3413], ["Ga", 0.5, 0.0, 0.3413], ["Ga", 0.6667, 0.3333, 0.3413], ["Ga", 0.8333, 0.6667, 0.3413], ["Ga", 0.8333, 0.1667, 0.3413], ["N", 0.1667, 0.6667, 0.3289], ["N", 0.3333, 1.0, 0.3289], ["N", 0.1667, 0.1667, 0.3289], ["N", 0.3333, 0.5, 0.3289], ["N", 0.5, 0.8333, 0.3289], ["N", 0.5, 0.3333, 0.3289], ["N", 0.6667, 0.6667, 0.3289], ["N", 0.8333, 1.0, 0.3289], ["N", 0.6667, 0.1667, 0.3289], ["N", 0.8333, 0.5, 0.3289], ["N", 0.0, 0.8333, 0.3289], ["N", 1.0, 0.3333, 0.3289], ["H", 0.3333, 1.0, 0.3092], ["H", 0.1667, 0.1667, 0.3092], ["H", 0.3333, 0.5, 0.3092], ["H", 0.5, 0.8333, 0.3092], ["H", 0.6667, 0.6667, 0.3092], ["H", 0.6667, 0.1667, 0.3092], ["H", 0.8333, 0.5, 0.3092], ["H", 0.0, 0.8333, 0.3092], ["H", 1.0, 0.3333, 0.3092], ["Ga", 0.0052, 0.5023, 0.9992], ["Ga", 0.1728, 0.8334, 0.9974], ["Ga", 0.0017, 0.0002, 0.0095], ["Ga", 0.1578, 0.3225, 0.9963], ["Ga", 0.3342, 0.6632, 0.9997], ["Ga", 0.3314, 0.1656, 0.9993], ["Ga", 0.4955, 0.4942, 0.9967], ["Ga", 0.665, 0.8327, 0.9972], ["Ga", 0.4976, 0.9968, 0.0006], ["Ga", 0.6747, 0.3411, 0.998], ["Ga", 0.8338, 0.6743, 0.9978], ["Ga", 0.8324, 0.1657, 0.0112], ["N", 0.1693, 0.6683, 0.0123], ["N", 0.3325, 0.0, 0.0125], ["N", 0.1685, 0.1678, 0.0133], ["N", 0.3264, 0.4892, 0.011], ["N", 0.5032, 0.8339, 0.0127], ["N", 0.5028, 0.3315, 0.0114], ["N", 0.6628, 0.666, 0.0109], ["N", 0.8312, 0.996, 0.0136], ["N", 0.6658, 0.1684, 0.013], ["N", 0.8376, 0.507, 0.0111], ["N", 0.0038, 0.8336, 0.0128], ["N", 0.0011, 0.3328, 0.0134], ["Ga", 0.1679, 0.6678, 0.0495], ["Ga", 0.3321, 0.9995, 0.0496], ["Ga", 0.1708, 0.1709, 0.0509], ["Ga", 0.3332, 0.4987, 0.0487], ["Ga", 0.5, 0.8328, 0.0497], ["Ga", 0.5008, 0.3341, 0.049], ["Ga", 0.6652, 0.6656, 0.0486], ["Ga", 0.8303, 0.996, 0.0522], ["Ga", 0.6619, 0.1672, 0.051], ["Ga", 0.8337, 0.501, 0.049], ["Ga", 0.0008, 0.8292, 0.0506], ["Ga", 0.005, 0.338, 0.0509], ["N", 0.0, 0.5, 0.0625], ["N", 0.1667, 0.8333, 0.0625], ["N", 0.0, 0.0, 0.0625], ["N", 0.1667, 0.3333, 0.0625], ["N", 0.3333, 0.6667, 0.0625], ["N", 0.3333, 0.1667, 0.0625], ["N", 0.5, 0.5, 0.0625], ["N", 0.6667, 0.8333, 0.0625], ["N", 0.5, 0.0, 0.0625], ["N", 0.6667, 0.3333, 0.0625], ["N", 0.8333, 0.6667, 0.0625], ["N", 0.8333, 0.1667, 0.0625], ["Ga", 0.0, 0.5, 0.1003], ["Ga", 0.1667, 0.8333, 0.1003], ["Ga", 0.0, 0.0, 0.1003], ["Ga", 0.1667, 0.3333, 0.1003], ["Ga", 0.3333, 0.6667, 0.1003], ["Ga", 0.3333, 0.1667, 0.1003], ["Ga", 0.5, 0.5, 0.1003], ["Ga", 0.6667, 0.8333, 0.1003], ["Ga", 0.5, 0.0, 0.1003], ["Ga", 0.6667, 0.3333, 0.1003], ["Ga", 0.8333, 0.6667, 0.1003], ["Ga", 0.8333, 0.1667, 0.1003], ["N", 0.1667, 0.6667, 0.1127], ["N", 0.3333, 1.0, 0.1127], ["N", 0.1667, 0.1667, 0.1127], ["N", 0.3333, 0.5, 0.1127], ["N", 0.5, 0.8333, 0.1127], ["N", 0.5, 0.3333, 0.1127], ["N", 0.6667, 0.6667, 0.1127], ["N", 0.8333, 1.0, 0.1127], ["N", 0.6667, 0.1667, 0.1127], ["N", 0.8333, 0.5, 0.1127], ["N", 0.0, 0.8333, 0.1127], ["N", 1.0, 0.3333, 0.1127], ["Ga", 0.1667, 0.6667, 0.1505], ["Ga", 0.3333, 1.0, 0.1505], ["Ga", 0.1667, 0.1667, 0.1505], ["Ga", 0.3333, 0.5, 0.1505], ["Ga", 0.5, 0.8333, 0.1505], ["Ga", 0.5, 0.3333, 0.1505], ["Ga", 0.6667, 0.6667, 0.1505], ["Ga", 0.8333, 1.0, 0.1505], ["Ga", 0.6667, 0.1667, 0.1505], ["Ga", 0.8333, 0.5, 0.1505], ["Ga", 0.0, 0.8333, 0.1505], ["Ga", 1.0, 0.3333, 0.1505], ["N", 0.0, 0.5, 0.1629], ["N", 0.1667, 0.8333, 0.1629], ["N", 0.0, 0.0, 0.1629], ["N", 0.1667, 0.3333, 0.1629], ["N", 0.3333, 0.6667, 0.1629], ["N", 0.3333, 0.1667, 0.1629], ["N", 0.5, 0.5, 0.1629], ["N", 0.6667, 0.8333, 0.1629], ["N", 0.5, 0.0, 0.1629], ["N", 0.6667, 0.3333, 0.1629], ["N", 0.8333, 0.6667, 0.1629], ["N", 0.8333, 0.1667, 0.1629], ["Ga", 0.0, 0.5, 0.2007], ["Ga", 0.1667, 0.8333, 0.2007], ["Ga", 0.0, 0.0, 0.2007], ["Ga", 0.1667, 0.3333, 0.2007], ["Ga", 0.3333, 0.6667, 0.2007], ["Ga", 0.3333, 0.1667, 0.2007], ["Ga", 0.5, 0.5, 0.2007], ["Ga", 0.6667, 0.8333, 0.2007], ["Ga", 0.5, 0.0, 0.2007], ["Ga", 0.6667, 0.3333, 0.2007], ["Ga", 0.8333, 0.6667, 0.2007], ["Ga", 0.8333, 0.1667, 0.2007], ["N", 0.1667, 0.6667, 0.213], ["N", 0.3333, 1.0, 0.213], ["N", 0.1667, 0.1667, 0.213], ["N", 0.3333, 0.5, 0.213], ["N", 0.5, 0.8333, 0.213], ["N", 0.5, 0.3333, 0.213], ["N", 0.6667, 0.6667, 0.213], ["N", 0.8333, 1.0, 0.213], ["N", 0.6667, 0.1667, 0.213], ["N", 0.8333, 0.5, 0.213], ["N", 0.0, 0.8333, 0.213], ["N", 1.0, 0.3333, 0.213], ["H", 0.3333, 1.0, 0.2327], ["H", 0.1667, 0.1667, 0.2327], ["H", 0.3333, 0.5, 0.2327], ["H", 0.5, 0.8333, 0.2327], ["H", 0.6667, 0.6667, 0.2327], ["H", 0.6667, 0.1667, 0.2327], ["H", 0.8333, 0.5, 0.2327], ["H", 0.0, 0.8333, 0.2327], ["H", 1.0, 0.3333, 0.2327], ["O", 0.6772, 0.324, 0.5786], ["O", 0.376, 0.5036, 0.7346], ["O", 0.3924, 0.3176, 0.8503], ["Sr", 0.5222, 0.8814, 0.8202], ["O", 0.986, 0.902, 0.6229], ["O", 0.6796, 0.5013, 0.7062], ["Sr", 0.5307, 0.4477, 0.8096], ["O", 0.6271, 0.0311, 0.855], ["O", 0.4987, 0.0067, 0.9655], ["Sr", 0.1892, 0.0973, 0.8123], ["Mg", 0.7261, 0.7601, 0.8428], ["O", 0.824, 0.8305, 0.5652], ["Sr", 0.5634, 0.7177, 0.7666], ["Sr", 0.6046, 0.4173, 0.6595], ["O", 0.6526, 0.3063, 0.8137], ["Mg", 0.5006, 0.8462, 0.9514], ["O", 0.3746, 0.6263, 0.6132], ["Sr", 0.9433, 0.6157, 0.8783], ["Sr", 0.5062, 0.3722, 0.7418], ["O", 0.0379, 0.5511, 0.5781], ["O", 0.5212, 0.5052, 0.5784], ["Sr", 0.3204, 0.6608, 0.6559], ["Mg", 0.4977, 0.1703, 0.9556], ["Sr", 0.4167, 0.8911, 0.7288], ["Mg", 0.085, 0.9704, 0.7051], ["O", 0.1008, 0.2576, 0.9634], ["O", 0.4261, 0.1068, 0.7386], ["O", 0.0179, 0.205, 0.7973], ["O", 0.8558, 0.725, 0.964], ["Sr", 0.6485, 0.0078, 0.6732], ["O", 0.1397, 0.1171, 0.7299], ["Mg", 0.8581, 0.0099, 0.7934], ["O", 0.5754, 0.6941, 0.8175], ["Sr", 0.1595, 0.3117, 0.6803], ["Sr", 0.1933, 0.7636, 0.7972], ["O", 0.819, 0.8746, 0.766], ["Sr", 0.1219, 0.7614, 0.6771], ["O", 0.7227, 0.7857, 0.8815], ["Sr", 0.9755, 0.6279, 0.9393], ["O", 0.6076, 0.8632, 0.7166], ["O", 0.0567, 0.513, 0.9051], ["O", 0.1178, 0.5304, 0.6866], ["Sr", 0.8695, 0.3489, 0.6985], ["O", 0.4789, 0.9582, 0.5777], ["O", 0.9904, 0.1929, 0.8784], ["Sr", 0.2742, 0.7449, 0.593], ["O", 0.9926, 0.3613, 0.7415], ["O", 0.3837, 0.8844, 0.6802], ["O", 0.1198, 0.9132, 0.7814], ["Sr", 0.9655, 0.9619, 0.876], ["O", 0.8945, 0.9323, 0.8288], ["Mg", 0.3911, 0.3242, 0.937], ["O", 0.3599, 0.6755, 0.9658], ["O", 0.449, 0.8377, 0.9161], ["Sr", 0.8849, 0.3257, 0.7819], ["O", 0.3702, 0.4338, 0.9093], ["Sr", 0.4086, 0.1107, 0.6896], ["Sr", 0.6313, 0.1228, 0.607], ["Sr", 0.0128, 0.3679, 0.6052], ["O", 0.0857, 0.2424, 0.6347], ["O", 0.4957, 0.4771, 0.9621], ["Sr", 0.2318, 0.0101, 0.6258], ["O", 0.6871, 0.3189, 0.963], ["Sr", 0.8575, 0.6928, 0.7334], ["Sr", 0.8645, 0.2343, 0.9536], ["Sr", 0.9514, 0.695, 0.606], ["O", 0.7685, 0.6012, 0.8427], ["O", 0.8966, 0.1561, 0.6882], ["O", 0.7114, 0.5602, 0.6224], ["O", 0.6695, 0.5616, 0.7681], ["Sr", 0.9284, 0.9899, 0.6593], ["O", 0.6842, 0.8727, 0.9625], ["Sr", 0.6613, 0.9703, 0.895], ["Sr", 0.1786, 0.2921, 0.76], ["Sr", 0.2321, 0.3659, 0.8716], ["O", 0.9624, 0.5599, 0.8017], ["O", 0.7722, 0.2227, 0.9135], ["O", 0.7527, 0.523, 0.9101], ["Sr", 0.8524, 0.0191, 0.7281], ["Sr", 0.3228, 0.3851, 0.6164], ["Mg", 0.6818, 0.3318, 0.9211], ["O", 0.4527, 0.2533, 0.6213], ["Mg", 0.8182, 0.4638, 0.8282], ["O", 0.6438, 0.222, 0.6718], ["Mg", 0.9261, 0.3299, 0.8895], ["O", 0.0141, 0.4757, 0.9652], ["O", 0.719, 0.9608, 0.63], ["Sr", 0.9423, 0.0536, 0.6001], ["O", 0.142, 0.8444, 0.7226], ["Sr", 0.225, 0.5084, 0.9353], ["O", 0.8755, 0.3909, 0.8575], ["O", 0.7069, 0.0606, 0.7941], ["Mg", 0.5945, 0.4054, 0.5992], ["Sr", 0.8711, 0.7339, 0.7958], ["O", 0.1668, 0.7481, 0.6318], ["O", 0.3579, 0.2554, 0.7822], ["Sr", 0.6613, 0.6656, 0.9361], ["Sr", 0.5032, 0.1236, 0.7849], ["O", 0.8316, 0.1698, 0.5792], ["Sr", 0.5796, 0.5078, 0.879], ["O", 0.4083, 0.4896, 0.6652], ["O", 0.1622, 0.8392, 0.9626], ["Sr", 0.0571, 0.9718, 0.9496], ["O", 0.3597, 0.9863, 0.8213], ["O", 0.149, 0.2971, 0.579], ["O", 0.178, 0.0295, 0.6719], ["O", 0.3187, 0.1593, 0.9639], ["O", 0.0661, 0.8714, 0.9083], ["Sr", 0.8535, 0.1744, 0.8376], ["Sr", 0.5577, 0.6346, 0.7007], ["Sr", 0.1967, 0.5721, 0.7323], ["Sr", 0.3091, 0.9361, 0.9216], ["O", 0.152, 0.8775, 0.5767], ["O", 0.3548, 0.7571, 0.7681], ["Sr", 0.5147, 0.1689, 0.8509], ["Mg", 0.2136, 0.0084, 0.7492], ["O", 0.4774, 0.2143, 0.9201], ["Sr", 0.6257, 0.7207, 0.6101], ["O", 0.8856, 0.855, 0.6999]]}, "definitions": "The barrier for holes is the channel's valence edge less the insulator's, and that for electrons is the insulator's conduction edge less the channel's. By our own rule, the glass's valence edge passes over one filled level for every 20 anions, which in oxides usually puts it 0.2 to 0.7 eV under the highest, and with nitrogen can put it further. Its conduction edge passes over up to as many empty levels that are spread over fewer than ten atoms.", "run_times": ["r²SCAN and HSE06 on the channel's crystal (4 atoms): 11 s on 16 vCPUs (Intel Xeon).", "melt, quench and vibrations of the glass with PET-MAD, 6 runs (110 atoms): 1,701 to 2,383 s each on 4 vCPUs (AMD EPYC).", "r²SCAN relaxation of the glass in the DFT code, 6 runs (110 atoms): 141 to 866 s each on 16 vCPUs (AMD EPYC, Intel Xeon).", "levels of the glass in the DFT code, once with HSE06 and twice with dielectric-dependent PBE0, 6 runs (110 atoms): 374 to 1,524 s each on 16 vCPUs (AMD EPYC, Intel Xeon).", "melt and quench of the insulator on the channel with PET-MAD, 10 runs (287 atoms): 663 to 1,899 s each on 16 vCPUs (AMD EPYC, Intel Xeon).", "r²SCAN relaxation of the stack in the DFT code, 10 runs (377 atoms): 468 to 1,275 s each on 16 vCPUs (AMD EPYC, Intel Xeon)."]}